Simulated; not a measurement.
{"formula": "BaAgB3S6", "space_group": "Cc", "property": "electric field gradients and quadrupole couplings", "method": {"name": "r²SCAN", "program": "dft", "known_error": "In our tests on 74 crystals, 83 quadrupole couplings of various elements lay typically 10% from the measured ones, and within 25% four times in five, though small ones can be far off."}, "notes": ["The gradients are for atoms at rest. Vzz is the tensor's principal value of largest size. A coupling is the size of eQVzz/h, for the isotope's tabulated quadrupole moment Q (Stone, IAEA, INDC(NDS)-0833, 2021). A site's number counts its element's sites in the structure's order.", "The remaining notes are on the crystal's structure and ground state.", "r²SCAN puts Cu's and Ag's filled d levels too high, so such a compound's gap is typically 0.6 to 1.1 eV too narrow, and can close."], "caution": "Some of these results are doubtful; see the notes after them.", "structure": {"cell": {"a": 15.335, "b": 8.971, "c": 8.278, "beta": 118.25}, "sites": [["Ag", "4a", 0, 0.1153, 0], ["Ba", "4a", 0.1608, 0.372, 0.4633], ["B", "4a", 0.2026, 0.0449, 0.8953], ["B", "4a", 0.3294, 0.3174, 0.9184], ["B", "4a", 0.4194, 0.0085, 0.9891], ["S", "4a", 0.0244, 0.3953, 0.0317], ["S", "4a", 0.089, 0.0365, 0.3587], ["S", "4a", 0.2093, 0.2479, 0.8814], ["S", "4a", 0.3029, 0.0832, 0.4341], ["S", "4a", 0.3263, 0.4912, 0.3588], ["S", "4a", 0.4422, 0.2083, 0.9982]], "relaxed_in": "r²SCAN", "starting_structure": "a guess, made by putting other elements into another crystal's structure, and relaxing or resizing it with learned potentials"}, "values": {"sites": {"Ag": {"Vzz_1e21_V_per_m2": 5.03, "asymmetry": 0.75}, "Ba": {"Vzz_1e21_V_per_m2": -3.97, "asymmetry": 0.91, "isotope": "137Ba", "quadrupole_coupling_size_MHz": 22.7, "highest_NQR_line_MHz": 12.8}, "B1": {"Vzz_1e21_V_per_m2": 2.42, "asymmetry": 0.37, "Vzz_axis": "at 90° to its shortest bond (to S)", "isotope": "11B", "quadrupole_coupling_size_MHz": 2.38, "highest_NQR_line_MHz": 1.22}, "B2": {"Vzz_1e21_V_per_m2": 2.37, "asymmetry": 0.32, "Vzz_axis": "at 88° to its shortest bond (to S)", "isotope": "11B", "quadrupole_coupling_size_MHz": 2.32, "highest_NQR_line_MHz": 1.18}, "B3": {"Vzz_1e21_V_per_m2": 2.4, "asymmetry": 0.23, "Vzz_axis": "at 89° to its shortest bond (to S)", "isotope": "11B", "quadrupole_coupling_size_MHz": 2.36, "highest_NQR_line_MHz": 1.19}, "S1": {"Vzz_1e21_V_per_m2": 8.53, "asymmetry": 0.38, "isotope": "33S", "quadrupole_coupling_size_MHz": 14.3, "highest_NQR_line_MHz": 7.33}, "S2": {"Vzz_1e21_V_per_m2": -9.7, "asymmetry": 0.48, "isotope": "33S", "quadrupole_coupling_size_MHz": 16.3, "highest_NQR_line_MHz": 8.45}, "S3": {"Vzz_1e21_V_per_m2": 9.29, "asymmetry": 0.29, "isotope": "33S", "quadrupole_coupling_size_MHz": 15.6, "highest_NQR_line_MHz": 7.9}, "S4": {"Vzz_1e21_V_per_m2": 9.77, "asymmetry": 0.33, "isotope": "33S", "quadrupole_coupling_size_MHz": 16.4, "highest_NQR_line_MHz": 8.34}, "S5": {"Vzz_1e21_V_per_m2": 7.48, "asymmetry": 0.84, "isotope": "33S", "quadrupole_coupling_size_MHz": 12.5, "highest_NQR_line_MHz": 6.97}, "S6": {"Vzz_1e21_V_per_m2": 9.98, "asymmetry": 0.35, "isotope": "33S", "quadrupole_coupling_size_MHz": 16.7, "highest_NQR_line_MHz": 8.54}}}, "ground_state": {"method": "r²SCAN", "program": "dft", "energy_above_hull_meV_per_atom": 0, "magnetic_order": "none"}, "notes_on_the_results": {"notes": ["By Löwdin's projections, B1's p orbital along the axis of Vzz holds 0.62 electrons, and the two across it 0.83 each on average; B2's p orbital along the axis of Vzz holds 0.63 electrons, and the two across it 0.83 each on average; B3's p orbital along the axis of Vzz holds 0.62 electrons, and the two across it 0.83 each on average. These counts move charge from anions to cations, so they compare only between sites with like neighbours, and to about 0.03 electron. In our tests such counts followed large changes of a gradient, but not always those of about 10%.", "Where the asymmetry is near 1, Vzz's sign and axis say little."]}, "run_times": {"this_property": ["r²SCAN single point with electric field gradients (22 atoms, 96 k-points): 19 s on 16 vCPUs (AMD EPYC).", "r²SCAN single point (22 atoms, 96 k-points): 16 s on 16 vCPUs (AMD EPYC).", "Together these used 9.3 vCPU-minutes."]}}